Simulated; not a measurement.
{"formula": "Yb2(C2O4)(HPO3)2·4H2O", "space_group": "P-1", "property": "surface energy and band edges", "of": {"face": "(0 1 0)", "termination": "H, with O at 0.51 Å, O at 0.94 Å, H at 1.24 Å, H at 1.43 Å and P at 1.65 Å beneath it as cut"}, "method": {"name": "r²SCAN on a slab, with HSE06 for the band edges that are marked so", "program": "dft", "known_error": "Magnets with a gap are untested, and on ten faces of other crystals ionisation energies were on average 0.8 eV too low in r²SCAN and 0.4 eV off in HSE06, and up to 1.7 and 1.1 too low."}, "notes": ["The slab was started in the crystal's magnetic order, and no other was tried at the face.", "Its f electrons can settle in other orbitals than the crystal's, which isn't checked directly. In our tests that moved a metal's surface energy by about 0.1 J/m², and made an oxide's far too high.", "The moments are sizes, for each element's outermost atoms, however deep those lie. Each is within a sphere whose radius is about 0.4 of its atom's shortest bond, so a change in that bond at the face changes the value by that alone.", "The cut isn't flat, but goes round some atoms.", "The slab's atoms weren't shaken in DFT, so any distortion that orders the orbitals at the face may have been missed. In our tests with a U on six faces whose ions have a choice of orbitals, shaking lowered two surface energies, by 12 and 23%.", "The slab is bare and stoichiometric. A learned potential (PET-OMat) chose its cut and starting positions, from which r²SCAN relaxed it, with its middle held. A reconstruction may have been missed.", "The remaining notes are on the crystal's structure and ground state.", "r²SCAN binds trivalent Yb too weakly, by about 0.6 eV for each Yb atom beyond its usual error, and divalent YbCl₂ by 0.4, in our tests against measurement. It also puts Yb's filled 4f levels too high, which narrows the gap of a compound of divalent Yb or closes it.", "Beside the open 4f shell of trivalent Ce, Eu or Yb, the gap in r²SCAN usually opens at the 4f levels, and was 4 to 8 times too narrow in our tests on five oxides.", "With spin–orbit coupling a gap in r²SCAN is usually too narrow, so it needn't be nearer the real one than the gap without.", "r²SCAN can choose the wrong magnetic order, or give one to a crystal that really has none."], "caution": "The crystal's structure or ground state is in some doubt; see the notes after the results.", "values": {"surface_energy_J_per_m2": 0.35, "ionisation_energy_eV": 7.28, "electron_affinity_eV": 6.39, "ionisation_energy_hse06_eV": 8.3, "electron_affinity_hse06_eV": 3.63, "gap_at_face_eV": 0.89, "tensile_surface_stress_averaged_over_directions_N_per_m": 0.9, "outer_atoms_move_out_from_slab_middle_A": {"H": -0.24}, "moment_within_spheres_of_topmost_atoms_μB": {"Yb": 0.93}, "their_moment_within_spheres_in_the_crystal_μB": {"Yb": 0.95}}, "structure": {"cell": {"a": 6.391, "b": 6.794, "c": 7.49, "alpha": 110.76, "beta": 94.76, "gamma": 91}, "sites": [["Yb", "2i", 0.1239, 0.2199, 0.4338], ["H", "2i", 0.1695, 0.5164, 0.8153], ["H", "2i", 0.2766, 0.3208, 0.8532], ["H", "2i", 0.3903, 0.7082, 0.2922], ["H", "2i", 0.5481, 0.1549, 0.9346], ["H", "2i", 0.5436, 0.7612, 0.8694], ["C", "2i", 0.0681, 0.9092, -0.0002], ["P", "2i", 0.3317, 0.7438, 0.4757], ["O", "2i", 0.0662, 0.7591, 0.8421], ["O", "2i", 0.1699, 0.9247, 0.1541], ["O", "2i", 0.1788, 0.5634, 0.4651], ["O", "2i", 0.1975, 0.9399, 0.5349], ["O", "2i", 0.2003, 0.3677, 0.7572], ["O", "2i", 0.4242, 0.2152, 0.9952], ["O", "2i", 0.468, 0.2315, 0.3927]], "relaxed_in": "r²SCAN", "starting_structure": "a measured one from the Crystallography Open Database", "slab": {"atoms": 90, "thickness_A": 19.0, "surface_cell": {"a": 6.39, "b": 7.49, "gamma": 85.2}}}, "ground_state": {"method": "r²SCAN", "program": "dft", "energy_above_hull_meV_per_atom": 109, "magnetic_order": "ferromagnetic", "kind_of_order_is_decided_in_this_method": false}, "notes_on_the_results": {"notes": ["The cut breaks 4.2 Yb–O (2.28 Å) bonds per nm², besides 4.2 H···O (1.74 Å) hydrogen bonds, for the two new faces together.", "The values leave out spin–orbit coupling, which takes the crystal's gap from 0.89 to 0.75 eV, and can move both band edges.", "The remaining notes are on the crystal's structure and ground state.", "The magnetic order is undecided, since the lowest states are too close to rank with confidence.", "The gap depends on the order: in r²SCAN and on the same k-points, another state, with opposed spins and no net moment, has a gap that is 0.10 eV wider."]}, "run_times": {"this_property": ["The learned potential PET-OMat, first guess at the structure, which DFT may not use (30 atoms): 13 s on 4 vCPUs (Intel Xeon).", "The learned potential PET-OMat, screening and relaxations of candidate slabs, 4 runs: from 3.1 min (at most 96 atoms, 1 face) to 25 min (at most 96 atoms, 12 faces) on 16 vCPUs, summing to 40 min.", "r²SCAN relaxation in a fixed cell, 6 runs (12 k-points, spin-polarised, cell with vacuum): from 87 s (60 atoms, 11 steps) to 3.0 min (60 atoms, 10 steps) on 16 vCPUs, summing to 13 min.", "r²SCAN single point, 12 runs (spin-polarised): from 17 s (30 atoms, 120 k-points) to 2.2 min (60 atoms, 20 k-points, cell with vacuum) on 16 vCPUs, summing to 14 min.", "r²SCAN single point with band energies, 5 runs (spin-polarised): from 21 s (30 atoms, 30 k-points, bands at 1 k-point) to 5.0 min (90 atoms, 20 k-points, bands at 20 k-points, cell with vacuum) on 16 vCPUs, summing to 12 min.", "HSE06 single point with band energies (30 atoms, 30 k-points, bands at 4 k-points, spin-polarised): 7.6 min on 16 vCPUs (AMD EPYC).", "HSE06 single point, 3 runs (60 atoms, spin-polarised, cell with vacuum): from 86 min to 2.6 h (both of those: 9 k-points) on 16 vCPUs, summing to 6.3 h.", "HSE06 single point, with its SCF unconverged, 2 runs (60 atoms, 9 k-points, spin-polarised, cell with vacuum): 5.6 to 13 min each on 16 vCPUs.", "Together these used 129 vCPU-hours.", "These runs were for 3 cuts of its faces together."]}}